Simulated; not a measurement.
{"formula": "V2PtN", "space_group": "R-3m", "property": "altermagnetism and spin splitting", "method": {"name": "r²SCAN", "program": "dft", "known_error": "Its classing of a given order agreed with a second analysis for all 137 antiferromagnets in our tests, so it is as sure as the calculated order and structure."}, "notes": ["In the calculated order, spins are opposed in all of the V–V pairs at 2.71 Å and in none at 2.88 Å. The real crystal's pattern can be another.", "The values leave out spin–orbit coupling."], "caution": "The crystal's structure or ground state is in some doubt; see the notes after the results.", "structure": {"cell": {"a": 2.88, "c": 19.468}, "sites": [["V", "6c", 0, 0, 0.2216], ["Pt", "3a", 0, 0, 0], ["N", "3b", 0, 0, 0.5]], "relaxed_in": "r²SCAN", "starting_structure": "a calculated one from the Alexandria database"}, "values": {"is_altermagnet": false, "largest_spin_moment_within_a_sphere_μB": 0.56}, "ground_state": {"method": "r²SCAN", "program": "dft", "energy_above_hull_meV_per_atom": 90, "magnetic_order": "antiferromagnetic"}, "notes_on_the_results": {"notes": ["It isn't an altermagnet, since a translation takes one spin's atoms to the other's, which makes the two spins' bands the same at every k-point. None of the orders that were searched is one.", "The remaining notes are on the crystal's structure and ground state.", "DFT often gives a metal weak moments that the real one lacks, so this one's may not be real."]}}